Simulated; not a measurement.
{"formula": "Nd2TeO6", "space_group": "P2_12_12_1", "property": "refractive index and optical absorption", "method": {"name": "r²SCAN by independent particles, moved to HSE06's gap, without excitons, local fields, phonons or spin–orbit coupling", "program": "our DFT code"}, "notes": ["If p, d or f levels of Te form a band edge, spin–orbit coupling mixes them, which can brighten a weak or forbidden transition, though not one that parity forbids, and can shrink the spread between polarisations. The 4f electrons of Nd are held in the core, so every transition from or to them is missing, and the real crystal can absorb light below these onsets.", "The remaining notes are on the crystal's structure and ground state.", "Nd is calculated as trivalent, with its 4f electrons held in the core, so their moment and levels are left out. Its PAW file is pslibrary's, regenerated with an added f projector that was set by agreement with VASP.", "The gap in r²SCAN is usually too narrow, but the 4f levels that are left out, above all Pr's and Tb's, can really lie inside a wide gap, and make the real one narrower still.", "The ground state's values with spin–orbit coupling are our DFT code's without it, plus the changes that VASP finds in r²SCAN, since our DFT code can't add it with our PAW files that hold 4f electrons in the core."], "caution": "The crystal's structure or ground state is in some doubt; see the notes after the results.", "values": {"refractive_index_at_long_wavelengths": 1.91, "electronic_permittivity": 3.63, "refractive_index_at_589_nm": 1.93, "refractive_index_at_589_nm_by_polarisation": {"along a": 1.94, "along b": 1.92, "along c": 1.94}, "birefringence_at_long_wavelengths": 0.018, "birefringence_at_589_nm": 0.019, "abbe_number": 46, "onset_of_direct_absorption_at_1_per_μm_eV": 5.42, "onset_above_band_gap_eV": 0.38, "onset_of_direct_absorption_at_10_per_μm_eV": 6.03, "direct_absorption_at_589_nm_per_μm": 0, "efficiency_of_an_ideal_solar_cell_0.5_μm_thick_by_direct_absorption_percent": 0.0}, "structure": {"cell": {"a": 5.445, "b": 9.352, "c": 10.219}, "sites": [["Nd", "4a", 0.0263, 0.1043, 0.4594], ["Nd", "4a", 0.0333, 0.2173, 0.8627], ["Te", "4a", 0.0423, 0.4954, 0.3565], ["O", "4a", 0.0687, 0.8511, 0.0229], ["O", "4a", 0.1651, 0.946, 0.2862], ["O", "4a", 0.1795, 0.6362, 0.2429], ["O", "4a", 0.1925, 0.6378, 0.8236], ["O", "4a", 0.2199, 0.1112, 0.0661], ["O", "4a", 0.2478, 0.5857, 0.4908]], "relaxed_in": "r²SCAN", "starting_structure": "a measured one from the Crystallography Open Database"}, "ground_state": {"method": "r²SCAN", "program": "our DFT code", "energy_above_hull_meV_per_atom": 0, "magnetic_order_without_4f_moments": "none"}, "notes_on_the_results": {"notes": ["Every transition is moved up by 1.11 eV, which makes the least direct gap 5.11 eV, as in HSE06. The band gap in HSE06 is 5.05 eV, and without phonons nothing is absorbed between the two.", "The transition across r²SCAN's least direct gap, at Γ, is weak: its Kane energy 2|p|²/m is 0.08 eV, as a mean over polarisations (0.04 along a, 0.11 along b and 0.10 along c). That is summed over the 3 transitions within about 0.03 eV of the lowest. The first transition at that point whose mean Kane energy is 1 eV or more lies 0.83 eV higher.", "Direct absorption that is under 1 per μm, but can still matter in a thick piece, begins at the least direct gap of 5.11 eV.", "Some polarisation reaches 1 per μm at 5.40 eV, and at 5.53 eV all of them do, a spread of 0.12 eV. By axis, it is first reached at 5.53 eV along a, 5.40 eV along b and 5.46 eV along c.", "Up to 12 eV, the mean ε₂, smoothed by 0.1 eV, has peaks of 1.8 at 7.1 eV and 7.8 at 10.4 eV.", "The onsets share the error of HSE06's gap. In our tests on crystals other than halides to which it gave 4 to 6 eV, HSE06 missed 14 measured band gaps by 0.4 eV on average, nearly always too narrow, and 28 edges of absorption by as much, either way.", "The remaining notes are on the crystal's structure and ground state.", "Learned potentials relaxed some other structures of this formula and put them higher, and DFT didn't calculate them, so one may still be lower."], "on_the_method": {"known_error": "We have no test with 4f electrons held in the core, and in our tests on 54 other crystals with direct gaps over 1.2 eV, it missed the refractive index measured below the gap by 3% on average."}}, "run_times": {"this_property": ["Our DFT code, HSE06 single point with band energies (36 atoms, 12 k-points, bands at 6 k-points): 11 min on 16 vCPUs (AMD EPYC).", "Our DFT code, r²SCAN single point with independent-particle optics, 2 runs (36 atoms, 45 k-points): 31 s (1 k-point for the optics, 103 empty bands) and 5.2 min (150 empty bands, k·p interpolation between the k-points) on 16 vCPUs (AMD EPYC).", "Together these used 4.4 vCPU-hours."]}}